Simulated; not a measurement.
{"step": "Ru(cymene)(tmm)* → Ru(tmm)* + cymene*", "covered_by": "NH*, 12 in the cell, or 7.5 a nm²", "abbreviations": {"tmm": "trimethylenemethane, C4H6", "cymene": "p-cymene, C10H14"}, "face": "Ru(0001)", "about": "Part of a network of reactions for the thermal atomic layer deposition of Ru on itself. The slab was cut from the crystal at rev-vdW-DF2's lattice (a = 2.711, c = 4.276 Å), and is 6.4 Å thick, with its lowest 50% of atoms held. In rev-vdW-DF2's tests of this slab with Cl, CO and an adatom, a finer k-mesh than the energies' moved an energy of adsorption by up to 0.01 eV (0.5%), a wider cell (where the site was the same) by 0.01 eV (0.6%), and more held layers by 0.07 eV (3.3%), where the percentages are of those energies' mean size.", "method": "Plane-wave PAW DFT in our DFT code. rev-vdW-DF2 made the structures and vibrations, from starts that learned potentials proposed, and r²SCAN+rVV10, optB88-vdW and RPBE are single points on those structures. optB88-vdW is close kin to rev-vdW-DF2, so their agreement shows little. RPBE has no dispersion, so it binds large fragments too weakly, to the slab and to each other. A star marks what is adsorbed. Energies are electronic, with no zero-point energy unless they say so. PET-MAD ran with D3 dispersion. The slab is Ru100, with its lowest 50 atoms held, in a cell of 1.59 nm² by 27.5 Å, with a dipole correction. Its k-mesh is 2×2 shifted for structures and 3×3 shifted for energies, which are extrapolated from a Gaussian smearing of 0.2 eV. Each energy had a search for lower electronic states. rev-vdW-DF2's also tested for a magnet, and the other methods have spin only where it found one. In a bond or a structure the slab's atoms are marked (s) and the layer's (l), and z is from the slab's highest atom under the layer alone. Atoms count as bonded within 1.22 times the sum of their covalent radii plus 0.1 Å, and hollows of different stacking aren't told apart. Wavenumbers are with the slab held still, so by the reduced mass the stretch of a bond to one of its atoms is too low, by up to about half where that atom is much the lighter. The layer is held still too, so the stretch of a heavy atom's bond to one of its light atoms can be several times too low. The layer's copies are spectators, and whatever the equation names is added to them. Every structure has that same count, which stay whole on the slab but are arranged anew, and its energy is taken against the layer alone, as its own search arranged it, which needn't be the lowest way. What is added can squeeze the spectators into the rest of a small cell, which can cost more than on a wide face at this coverage. Only a metal atom that is added, bare or in a complex, may bond to spectators, and not if one of its ligands is their like. Any other bond to one counts as another species, and so as another step. Whether such a layer would form, or last at a process's temperature, isn't tested here. Each reactant and product is at its lowest found, in a cell of its own with the whole layer. But Ru(cymene)(tmm)* was sought by landing the free molecule, so a lower form may lie behind a barrier. A path may pass through such a form, and the values still count from the given one.", "the_layer_alone_in_rev-vdW-DF2": {"copies_by_their_bonds": {"N to 3 Ru": 12}}, "search": "The learned potential PET-MAD began 32 scans, and refined the lowest. DFT tried 2 of its lowest paths, and a lower one may exist. Moves between sites, of the spectators too, are taken to be faster than the step.", "known_errors": ["Against 15 barriers of small molecules on Ru, Rh, Ir and NiAl, derived from measurements (three are those of functionals that match molecular beams, one of them RPBE), the mean absolute error was 0.41 eV (46% of the mean size) in rev-vdW-DF2, 0.50 (55%) in r²SCAN+rVV10, 0.35 (39%) in optB88-vdW and 0.16 (18%) in RPBE. On average rev-vdW-DF2 put the 7 from the gas 0.56 eV (77%) too low, the 5 splittings on the surface 0.29 eV (31%) too low and the 3 recombinations 0.28 eV (22%) too high. In rev-vdW-DF2, 29 differences between them of over 0.2 eV (0.87 on average) were 58% off, and 86% had the right sign. So rev-vdW-DF2 missed our pass mark (0.2 eV and 25%, with differences under 50% off and 85% right in sign). RPBE met it. Trends between faces are barely tested. No measured case had a halogen, a precursor or a large ligand, or was on Mo or a silicide.", "In all 26 whole reactions that were checked against tabulated enthalpies (of metal halides, carbonyls and RuO₄), all four methods put the way from the gaseous precursor to the film too far uphill, by a mean 1.6 to 1.9 eV a molecule (47% to 57% of the mean size). Their spread doesn't show this error, and how it's shared among the steps is unknown.", "That check is of clean faces. Among spectators only two values were checked, water's binding among O on Ru and CO's barrier to burning among O on Rh (with 0.44 of a layer, against the measured 0.5), and the mean absolute error was 0.18 eV (20% of the mean size) in rev-vdW-DF2, 0.33 (37%) in r²SCAN+rVV10, 0.18 (21%) in optB88-vdW and 0.27 (30%) in RPBE. These are too few for a pass.", "A lower arrangement may exist. A fragment that is no step's reactant has seldom had such a start.", "Of 161 random states and tops on covered faces, a search twice as long from another seed found one lower by over 0.1 eV for 29 (18%), by 1.12 eV at most, and only a higher one for 25. It found one for 1 of the 2 that had none.", "In 14 random cases with no spin in the narrower cells, VASP's r²SCAN+rVV10 gave the saddles' heights over their two ends within 0.008 eV of this program's on average (1.0% of their mean size), and 0.04 eV at worst."], "outcome": "On the lowest proposed path DFT couldn't converge this step's saddle, so the barrier is only an estimate, which may be too high or too low. The top is no stationary point: DFT relaxed it with its reacting coordinates held where PET-MAD's path was highest, and with springs on any other bond within the adsorbate that was about to part. Its distances from the slab were held too, as a first relaxation slid away from that point or was otherwise unsound. ", "top_above_the_reactants_eV": {"clean": {"rev-vdW-DF2": 0.88, "r²SCAN+rVV10": 0.87, "optB88-vdW": 0.88, "RPBE": 0.69}}, "top_above_the_free_molecule_eV": {"clean": {"rev-vdW-DF2": -0.92, "r²SCAN+rVV10": -1.41, "optB88-vdW": -0.85, "RPBE": 1.73}}, "in_rev-vdW-DF2": {"apart": {"Ru(cymene)(tmm)*": "it lies clear of the slab"}, "at_the_top": {"bonds_to_the_slab_Å": "none, and the nearest contact is 2.90 Å", "own_bonds_Å": {"Ru1–C2": 2.3, "Ru1–C5": 2.05, "C2–C5": 1.44, "Ru1–C6": 2.1, "C5–C6": 1.46, "Ru1–C9": 2.14, "C5–C9": 1.45, "Ru1–C16": 2.35, "C12–C16": 1.5, "Ru1–C17": 2.26, "C16–C17": 1.42, "Ru1–C19": 2.19, "C17–C19": 1.42, "Ru1–C21": 2.36, "C19–C21": 1.43, "C21–C22": 1.52, "C22–C24": 1.53, "C22–C28": 1.54, "Ru1–C32": 2.41, "C21–C32": 1.41, "Ru1–C34": 2.42, "C16–C34": 1.42, "C32–C34": 1.42}, "bader_charge_e": -0.05, "bader_charges_e": {"Ru1": 0.61, "C2": -0.15, "C5": -0.07, "C6": -0.12, "C9": -0.13, "C12": 0.02, "C16": -0.04, "C17": -0.09, "C19": -0.09, "C21": -0.07, "C22": 0.09, "C24": 0.03, "C28": 0.01, "C32": -0.1, "C34": -0.1}, "work_function_eV": {"the_layer_alone": 3.21, "with_it": 3.68}, "wavenumbers_cm-1": "14 22 27 33 45 56 62 68 104 124 135 178 185 214 234 243 246 269 285 307 332 355 376 381 407 417 433 446 479 509 534 621 643 674 709 740 763 771 789 795 808 828 876 880 892 898 912 927 933 935 962 969 993 999 1010 1013 1030 1076 1093 1128 1141 1187 1199 1256 1276 1302 1307 1334 1335 1354 1358 1365 1380 1416 1424 1429 1431 1434 1444 1446 1449 1451 1466 1480 1516 2893 2896 2916 2934 2968 2979 2994 2997 3008 3012 3018 3028 3047 3061 3062 3081 3090 3095 3098 3135", "to_the_nearest_spectators_Å": ["H14–H(l) 2.35", "C19–H(l) 2.35", "H13–H(l) 2.46"], "structure_Å": "Ru1 0.00 0.00 6.05; C2 -0.17 0.25 8.33; H3 0.37 1.10 8.73; H4 -1.17 0.08 8.73; C5 0.56 -0.87 7.82; C6 1.76 -0.54 7.06; H7 2.30 -1.36 6.58; H8 2.39 0.28 7.42; C9 -0.22 -1.86 7.09; H10 -1.23 -2.09 7.44; H11 0.31 -2.68 6.61; C12 -1.91 -1.86 3.84; H13 -2.13 -1.99 2.77; H14 -1.40 -2.77 4.20; H15 -2.86 -1.77 4.39; C16 -1.05 -0.65 4.06; C17 0.36 -0.73 3.94; H18 0.84 -1.68 3.70; C19 1.16 0.41 4.25; H20 2.25 0.30 4.25; C21 0.59 1.69 4.52; C22 1.43 2.94 4.71; H23 0.79 3.66 5.27; C24 2.70 2.72 5.52; H25 2.48 2.31 6.52; H26 3.39 2.03 5.01; H27 3.24 3.68 5.65; C28 1.76 3.56 3.34; H29 2.38 2.87 2.74; H30 2.32 4.50 3.45; H31 0.85 3.77 2.75; C32 -0.82 1.74 4.60; H33 -1.29 2.69 4.87; C34 -1.63 0.60 4.37; H35 -2.72 0.69 4.46; H(l) -0.36 -3.44 2.21; H(l) 2.35 -0.22 2.32; H(l) -4.38 -1.19 2.20"}}, "notes": ["Ru(cymene)(tmm)* is bound differently on the clean face (C to 1 Ru (×3); H to 1 Ru), so the two faces' values are of unlike states.", "On the clean face, the saddle's mode hardly changes the reacting Ru–C distance, so it's mainly another motion, such as a turn, a slide or an approach to the slab.", "The two faces' tops are bound in unlike ways, so their difference includes a change of path.", "In RPBE the reactant lies above the free molecule at this structure, so barriers and rates from that state mean little there."], "notes_on_the_results": {"doubts": ["Another path has a saddle in rev-vdW-DF2, at +1.34 eV from this top."]}, "run_times": ["a search for a fragment's layers with the learned potential PET-MAD (162 atoms): 2,599 s on 16 vCPUs (AMD EPYC).", "anneals by molecular dynamics, and relaxations with a learned potential, and not DFT (124 atoms): 93 s on one shared H100.", "relaxations with a learned potential, and not DFT (124 atoms): 1 s on one shared H100.", "rev-vdW-DF2 relaxation of a slab in our DFT code, 4 runs (124 atoms): 105 to 121 s each on 16 vCPUs (AMD EPYC).", "rev-vdW-DF2 single point on a slab in our DFT code, with a search for lower electronic states, 3 runs (124 atoms): 66 to 900 s each on 16 vCPUs (AMD EPYC).", "a search for a fragment's poses with the learned potential PET-MAD (135 atoms): 1,266 s on 16 vCPUs (AMD EPYC).", "a search for a step's saddles with the learned potential PET-MAD, 2 runs (135 to 159 atoms): 4,848 to 8,008 s each on 16 vCPUs (AMD EPYC, Intel Xeon).", "a search for a fragment's poses among spectators with the learned potential PET-MAD (159 atoms): 1,020 s on 16 vCPUs (AMD EPYC).", "rev-vdW-DF2 search for a saddle and its ends in our DFT code, with the learned potential PET-MAD choosing the steps, 2 runs (159 atoms): 10,461 to 15,745 s each on 16 vCPUs (AMD EPYC, Intel Xeon).", "r²SCAN+rVV10 single point on a slab in our DFT code, with a search for lower electronic states, 2 runs (124 to 159 atoms): 358 to 848 s each on 16 vCPUs (AMD EPYC, Intel Xeon).", "optB88-vdW single point on a slab in our DFT code, with a search for lower electronic states, 2 runs (124 to 159 atoms): 111 to 194 s each on 16 vCPUs (AMD EPYC).", "RPBE single point on a slab in our DFT code, with a search for lower electronic states, 2 runs (124 to 159 atoms): 78 to 118 s each on 16 vCPUs (AMD EPYC).", "rev-vdW-DF2 relaxation of a held top in our DFT code, with the learned potential PET-MAD choosing the steps, 2 runs (159 atoms): 512 to 2,829 s each on 16 vCPUs (Intel Xeon).", "a run of our DFT code that needed more memory (159 atoms): 497 s on 16 vCPUs (Intel Xeon).", "rev-vdW-DF2 single point on a slab in our DFT code, with a search for lower electronic states (159 atoms): 1,451 s on 32 vCPUs (Intel Xeon).", "rev-vdW-DF2 force constants of an adsorbate by finite differences in our DFT code, 6 runs (159 atoms): 1,491 to 5,399 s each on 16 vCPUs (AMD EPYC, Intel Xeon)."]}